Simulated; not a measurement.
{"formula": "Ti3Co2Zn", "space_group": "P4/mmm", "property": "optical response and colour of a metal", "method": {"name": "r²SCAN", "program": "dft", "known_error": "In our tests on 21 metals, its reflectance near 633 nm missed the measured one by 4 percentage points in the median, but by 19 to 28 in copper, TiN and AuAl₂, and in an earlier test by 38 in VN."}, "notes": ["The spectrum is that of independent particles, without local fields or spin–orbit coupling. The free electrons' damping isn't calculated, but taken as 0.1 eV. The transitions between bands are smeared by 0.1 eV, and their lifetimes, which would smooth peaks and dips, are left out.", "A reflectance is a flat surface's at normal incidence, and the colour is that of its mirror reflection in daylight. They and ε are means over polarisations. The film is free-standing and has that mean ε, and the sunlight is AM1.5G. The sphere is far smaller than the wavelength, and a value for a range is a mean over photon energy. The dip is the lowest clear local minimum from 390 to 750 nm, and its place is only rough.", "These are the figures of the magnetic order that is given, and can change much with that order. The plasma energy and colour can be far off if the moments are false.", "The lowest plasmon is taken as the first energy at which ε₁ rises through zero with an ε₂ under 2, or under 5 if that zero is sharp. The strongest peak of energy loss can lie far higher. Over 8 eV ε₁ often grazes zero, so the plasmon can be many eV wide, and another zero could have counted. Its energy hasn't been tested against measurement.", "The remaining notes are on the crystal's structure and ground state.", "r²SCAN puts the magnetic metals Cr, Fe and Co too low in energy beside many of their compounds, so one that has been made can seem unstable, most of all where that element is among its competing phases.", "r²SCAN can give a metal moments that are too large, or that the real one lacks, and can choose the wrong order."], "values": {"unscreened_plasma_energy_of_free_electrons_eV": 2.46, "least_unscreened_plasma_energy_over_polarisations_eV": 0.82, "polarisation_of_plasmon_and_onset": "across c", "lowest_plasmon_eV": 15.49, "interband_onset_eV": null, "reflectance_percent": {"450 nm": 50, "550 nm": 46, "633 nm": 48, "650 nm": 49}, "permittivity_at_633_nm": {"ε1": 7.6, "ε2": 19}, "dip_in_reflectance": {"wavelength_nm": 550, "reflectance_percent": 46}, "interband_ε2": {"0.5 eV": 79, "0.75 eV": 43, "1 eV": 25, "1.25 eV": 23, "1.5 eV": 19, "2 eV": 19, "3 eV": 24, "5 eV": 8.4}, "colour_CIELAB": {"L*": 74, "a*": 2, "b*": -3, "C*": 4}, "sunlight_absorbed_by_an_opaque_piece_percent": 47, "daylight_through_a_10_nm_film_percent": 24, "width_of_hyperbolic_range_eV": 0.0, "absorption_of_a_small_sphere_in_water_um2_per_um3": {"400 to 700 nm": 9.8, "700 to 1350 nm": 5.5}, "mean_interband_ε2_from_800_to_2500_nm": 35}, "structure": {"cell": {"a": 3.001, "c": 9.326}, "sites": [["Ti", "1a", 0, 0, 0], ["Ti", "2g", 0, 0, 0.3197], ["Co", "2h", 0.5, 0.5, 0.1622], ["Zn", "1d", 0.5, 0.5, 0.5]], "relaxed_in": "r²SCAN", "starting_structure": "a calculated one from the Alexandria database"}, "ground_state": {"method": "r²SCAN", "program": "dft", "energy_above_hull_meV_per_atom": 26, "magnetic_order": "antiferromagnetic"}, "notes_on_the_results": {"notes": ["The free electrons' plasma energy is 2.46 eV (3.0 across c and 0.8 along c). The plasmon is given for light polarised across c, where the crystal conducts best. That polarisation's ε₁ first rises through zero at 1.07 eV, but with an ε₂ of 21 that is too damped to count as a plasmon. The lowest zero that is sharp, or has little loss, is the plasmon at 15.49 eV. By axis, the lowest plasmons are: none under 8 eV (a zero at 1.07 eV is too damped) across c and 7.87 eV (a zero at 0.94 eV is too damped) along c.", "Up to 8 eV, the mean ε₂ of the transitions between bands has a local peak of 24 at 3.0 eV. For light polarised across c, the ε₂ of the transitions between bands is already over 1 at 0.3 eV, the lowest energy that is looked at, so no onset is given. A clear window, in which it stays under 1 just above the plasmon, is looked for only where the plasmon lies under 5 eV.", "The absorption of a small sphere of it in water has no strong, clear peak between 0.5 and 5 eV, but rises to 62 μm² per μm³ by 5 eV. The sphere's plasmon needs ε₁ near −3.5 and a small ε₂.", "From 0.3 eV, the lowest energy that is looked at, to 0.71 eV, ε₁ is negative for one polarisation and positive for another, and that is the widest of several such stretches. But to count as hyperbolic it has to be larger in size than ε₂ in both, and no such range is 0.05 eV wide. Within that stretch it comes nearest at 0.30 eV, where ε is −49 + 118i across c and 95 + 69i along c."]}, "run_times": {"this_property": ["r²SCAN single point with independent-particle optics (12 atoms, 512 k-points, 128-point k-mesh for the optics, 186 bands, k·p interpolation between the k-points, spin-polarised): 75 s on 16 vCPUs (AMD EPYC)."]}}